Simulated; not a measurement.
{"formula": "Pd2TiTe6", "space_group": "C2/m", "property": "band gap", "method": {"name": "HSE06, without phonons or spin–orbit coupling", "program": "dft", "known_error": "In our tests HSE06 closed several narrow gaps, of up to 0.3 eV, and an optical one of 0.75 eV. A zero can also be false where the real crystal has a lower symmetry."}, "notes": ["The calculation keeps the crystal's symmetry, so it could miss a gap that needs orbitals or charges to order, or atoms to pair."], "values": {"band_gap_eV": 0.0, "band_gap_with_spin_orbit_eV": null}, "structure": {"cell": {"a": 12.737, "b": 3.909, "c": 10.99, "beta": 116.56}, "sites": [["Pd", "4i", 0.336, 0, 0.6711], ["Ti", "2a", 0, 0, 0], ["Te", "4i", 0.0012, 0, 0.7491], ["Te", "4i", 0.3279, 0, 0.9147], ["Te", "4i", 0.3246, 0, 0.4227]], "relaxed_in": "r²SCAN+rVV10", "starting_structure": "a calculated one from the Alexandria database"}, "ground_state": {"method": "r²SCAN+rVV10", "program": "dft", "energy_above_hull_meV_per_atom": 82, "band_gap_eV": 0.0, "band_gap_with_spin_orbit_eV": 0.0, "magnetic_order": "none"}, "notes_on_the_results": {"notes": ["HSE06 with spin–orbit coupling wasn't run, since so plain a metal would have no gap with it either."]}, "run_times": {"this_property": ["HSE06 single point with band energies (9 atoms, 100 k-points, bands at 7 k-points): 33 s on 16 vCPUs (AMD EPYC).", "HSE06 single point (9 atoms, 100 k-points): 20 s on 16 vCPUs (AMD EPYC).", "Together these used 14 vCPU-minutes."]}}